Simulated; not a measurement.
{"step": "N2H4* + Cl* → NH2NH* + HCl*", "face": "Rh(211)", "about": "Part of a network of reactions for the thermal atomic layer deposition of Rh on itself. The slab was cut from the crystal at rev-vdW-DF2's lattice (a = 3.811 Å), and is 8.4 Å thick, with its lowest 50% of atoms held. It has (111) terraces three atoms wide, between (100) steps. In rev-vdW-DF2's tests of this slab with Cl, CO and an adatom, a finer k-mesh than the energies' moved an energy of adsorption by up to 0.02 eV (1.3%), a wider cell (where the site was the same) by 0.006 eV (0.4%), and more held layers by 0.03 eV (1.7%), where the percentages are of those energies' mean size. The clean slab has no moment in rev-vdW-DF2, but r²SCAN+rVV10 has a magnetic state that is 2 meV an atom lower, which isn't used.", "method": "Plane-wave PAW DFT in our DFT code. rev-vdW-DF2 made the structures and vibrations, from starts that learned potentials proposed, and r²SCAN+rVV10, optB88-vdW and RPBE are single points on those structures. optB88-vdW is close kin to rev-vdW-DF2, so their agreement shows little, and RPBE has no dispersion, so it binds large fragments too weakly. A star marks what is adsorbed. Each fragment is alone in its cell on a clean face, where a film that grows is crowded and rough. Energies are electronic, with no zero-point energy unless they say so. The slab is Rh72, with its lowest 36 atoms held, in a cell of 1.07 nm² by 25 Å, with a dipole correction. Its k-mesh is 2×2 shifted for structures and 3×3 for energies, which are extrapolated from a Gaussian smearing of 0.2 eV. Each energy had a search for lower electronic states. rev-vdW-DF2's also tested for a magnet, and the other methods have spin only where it found one. Wavenumbers are with the slab held still, so by the reduced mass the stretch of a bond to one of its atoms is too low, by up to about half where that atom is much the lighter. Reactants and products are each at their lowest found, and apart, from runs that aren't among those timed here. Atoms count as bonded within 1.22 times the sum of their covalent radii plus 0.1 Å, and hollows of different stacking aren't told apart.", "search": "The learned potential PET-MAD began 18 scans and 40 guesses with the bonds half made, and refined the lowest, which it also tried at 24 other places. Another learned potential climbed from 32 copies of the lowest tops. DFT tried 2 of the lowest paths, and a lower one may exist. Moves between sites and conformers are taken to be faster than the step. One calculator jumped between all these structures, which is the likely cause of any warning on its trajectory's energy.", "known_errors": ["Against 15 barriers of small molecules on Ru, Rh, Ir and NiAl, derived from measurements (three are those of functionals that match molecular beams, one of them RPBE), the mean absolute error was 0.41 eV (46% of the mean size) in rev-vdW-DF2, 0.50 (55%) in r²SCAN+rVV10, 0.35 (39%) in optB88-vdW and 0.16 (18%) in RPBE. On average rev-vdW-DF2 put the 7 from the gas 0.56 eV (77%) too low, the 5 splittings on the surface 0.29 eV (31%) too low and the 3 recombinations 0.28 eV (22%) too high. In rev-vdW-DF2, 29 differences between them of over 0.2 eV (0.87 on average) were 58% off, and 86% had the right sign. So rev-vdW-DF2 missed our pass mark (0.2 eV and 25%, with differences under 50% off and 85% right in sign). RPBE met it. Trends between faces are barely tested. No measured case had a halogen, a precursor or a large ligand, or was on Mo or a silicide.", "A random 162 steps were searched again on PET-MAD alone, about three times as hard and from another seed. In rev-vdW-DF2 its top was over 0.1 eV lower (about 14% of a typical barrier) in 24, and that much higher in 11. Only 10 of the lower ones were converged saddles that lead to the products, and those were at most 0.5 eV lower.", "As a test of the program alone, VASP made r²SCAN+rVV10 single points on the same structures for 1099 steps of smaller fragments without spin. Its barriers differed from our DFT code's by a mean 0.004 eV (0.6% of their mean size), and by at most 0.03."], "outcome": "The top is a saddle that was converged on DFT's forces, with a negative curvature along its mode. DFT relaxations from its two sides gave the structures before and after it. Those could stop at 0.05 eV/Å, so either may be a shelf and no true minimum.", "top_above_the_reactants_eV": {"rev-vdW-DF2": 1.68, "r²SCAN+rVV10": 1.84, "optB88-vdW": 1.63, "RPBE": 1.44, "range": "0.40 eV, 24% of their mean size (0.21 eV without RPBE)"}, "rates": {"about": "By transition-state theory, at kT/h over the highest in free energy of the top and the two sides, with no tunnelling, diffusion or count of equivalent paths. Where two fragments meet, a constant is per site, and is to be multiplied by both coverages. The adsorbate's atoms vibrate harmonically on a rigid slab, with imaginary modes and those under 50 cm⁻¹ raised to that, which understates the entropy of what is loosely bound.", "°C": [200, 300, 400], "forward": {"rev-vdW-DF2_zero_point_change_to_the_top_eV": -0.17, "rev-vdW-DF2_prefactor_over_the_top_at_300_°C_per_s": "5.9e+13", "log10_rate_constant_per_s": {"rev-vdW-DF2": [-2.5, 0.5, 2.5], "r²SCAN+rVV10": [-4.2, -1.0, 1.3], "optB88-vdW": [-1.9, 0.9, 2.9], "RPBE": [0.1, 2.6, 4.3], "range": [4.3, 3.6, 3.0], "range_without_RPBE": [2.3, 1.9, 1.6]}}}, "in_rev-vdW-DF2": {"apart": {"N2H4*": "N to 1 Rh (×2)", "Cl*": "Cl to 2 Rh", "NH2NH*": "N to 2 Rh; N to 1 Rh"}, "along_the_path": {"before": {"eV_against_the_top_on_the_structures_mesh": -1.22, "parting_N4–H5_Å": 1.04, "forming_H5–Cl7_Å": 2.2, "bonded": "N to 1 Rh (×2); Cl to 1 Rh"}, "top": {"eV_against_the_top_on_the_structures_mesh": 0.0, "parting_N4–H5_Å": 2.39, "forming_H5–Cl7_Å": 1.31, "bonded": "N to 1 Rh (×2)"}, "after": {"eV_against_the_top_on_the_structures_mesh": -0.13, "parting_N4–H5_Å": 4.03, "forming_H5–Cl7_Å": 1.36, "bonded": "N to 1 Rh (×2)"}}, "at_the_top": {"bonds_to_the_slab_Å": {"N1–Rh(s)": [2.11], "N4–Rh(s)": [2.0]}, "own_bonds_Å": {"N1–H2": 1.03, "N1–H3": 1.03, "N1–N4": 1.44, "N4–H6": 1.03, "H5–Cl7": 1.31}, "bader_charge_e": -0.13, "bader_charges_e": {"N1": -0.66, "H2": 0.39, "H3": 0.41, "N4": -0.6, "H5": 0.3, "H6": 0.36, "Cl7": -0.33}, "work_function_eV": {"clean": 5.15, "with_it": 4.6}, "d_band_centre_of_the_bonded_atoms_when_clean_eV": -1.6, "largest_move_of_a_slab_atom_Å": 0.06, "wavenumbers_cm-1": "234i 21 26 46 99 173 209 347 395 449 571 620 864 1070 1149 1377 1551 2611 3277 3316 3379", "structure_Å": "N1 0.00 0.00 1.99; H2 0.18 0.93 2.39; H3 -0.68 -0.51 2.58; N4 1.19 -0.80 1.88; H5 0.05 -2.87 2.20; H6 1.99 -0.17 2.02; Cl7 -1.07 -3.14 2.81; Rh(s) -0.80 0.11 0.04; Rh(s) 1.28 -1.61 0.06"}}, "notes": ["HCl* has no energy, as it relaxed to Cl* + H*."], "doubts": ["Some of these results are doubtful; see the notes after them."], "notes_on_the_results": {"doubts": ["No minimum was found for HCl on this face, so the barrier leaves out the products. With HCl as a gas they lie 1.79 eV above the reactants in rev-vdW-DF2, and 0.11 eV above this top, so freeing it takes at least that much more."]}, "run_times": ["a search for a fragment's poses with the learned potential PET-MAD (78 atoms): 161 s on 16 vCPUs (AMD EPYC).", "a search for a step's saddles with the learned potential PET-MAD (79 atoms): 1,870 s on 16 vCPUs (AMD EPYC).", "rev-vdW-DF2 search for a saddle and its ends in our DFT code, with the learned potential PET-MAD choosing the steps, 2 runs (79 atoms): 689 to 1,285 s each on 16 vCPUs (AMD EPYC, Intel Xeon).", "rev-vdW-DF2 relaxation of a slab in our DFT code (72 atoms): 34 s on 16 vCPUs (AMD EPYC).", "rev-vdW-DF2 single point on a slab in our DFT code, with a search for lower electronic states, 3 runs (72 to 79 atoms): 25 to 374 s each on 16 vCPUs (AMD EPYC).", "r²SCAN+rVV10 single point on a slab in our DFT code, with a search for lower electronic states, 2 runs (72 to 79 atoms): 122 to 465 s each on 16 vCPUs (AMD EPYC, Intel Xeon).", "optB88-vdW single point on a slab in our DFT code, with a search for lower electronic states, 2 runs (72 to 79 atoms): 38 to 42 s each on 16 vCPUs (AMD EPYC).", "RPBE single point on a slab in our DFT code, with a search for lower electronic states, 2 runs (72 to 79 atoms): 29 to 142 s each on 16 vCPUs (AMD EPYC, Intel Xeon).", "searches for saddles and their ends with a learned potential, and not DFT (79 atoms): 12 s on one shared H100.", "rev-vdW-DF2 force constants of an adsorbate by finite differences in our DFT code, 2 runs (79 atoms): 342 to 399 s each on 16 vCPUs (AMD EPYC)."]}